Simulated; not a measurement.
{"formula": "TiPd8Zn2", "space_group": "C2/m", "property": "optical response and colour of a metal", "method": {"name": "r²SCAN", "program": "dft", "known_error": "In our tests on 21 metals, its reflectance near 633 nm missed the measured one by 4 percentage points in the median, but by 19 to 28 in copper, TiN and AuAl₂, and in an earlier test by 38 in VN."}, "notes": ["The spectrum is that of independent particles, without local fields or spin–orbit coupling. The free electrons' damping isn't calculated, but taken as 0.1 eV. The transitions between bands are smeared by 0.1 eV, and their lifetimes, which would smooth peaks and dips, are left out.", "A reflectance is a flat surface's at normal incidence, and the colour is that of its mirror reflection in daylight. They and ε are means over polarisations. The film is free-standing and has that mean ε, and the sunlight is AM1.5G. The sphere is far smaller than the wavelength, and a value for a range is a mean over photon energy.", "The lowest plasmon is taken as the first energy at which ε₁ rises through zero with an ε₂ under 2, or under 5 if that zero is sharp."], "values": {"unscreened_plasma_energy_of_free_electrons_eV": 3.1, "least_unscreened_plasma_energy_over_polarisations_eV": 2.53, "polarisation_of_plasmon_and_onset": "in the direction in which the crystal conducts best", "lowest_plasmon_eV": null, "interband_onset_eV": null, "reflectance_percent": {"450 nm": 63, "550 nm": 67, "633 nm": 67, "650 nm": 67}, "permittivity_at_633_nm": {"ε1": -9.7, "ε2": 32}, "interband_ε2": {"0.5 eV": 74, "0.75 eV": 56, "1 eV": 51, "1.25 eV": 43, "1.5 eV": 41, "2 eV": 31, "3 eV": 14, "5 eV": 5.6}, "plasmonic_quality_−ε1/ε2_at_633_nm": 0.3, "colour_CIELAB": {"L*": 85, "a*": -1, "b*": 2, "C*": 2}, "sunlight_absorbed_by_an_opaque_piece_percent": 34, "daylight_through_a_10_nm_film_percent": 15, "width_of_hyperbolic_range_eV": 0.0, "absorption_of_a_small_sphere_in_water_um2_per_um3": {"400 to 700 nm": 12, "700 to 1350 nm": 3.3}, "mean_interband_ε2_from_800_to_2500_nm": 51}, "structure": {"cell": {"a": 13.756, "b": 3.989, "c": 6.132, "beta": 107.12}, "sites": [["Ti", "2a", 0, 0, 0], ["Pd", "4i", 0.0978, 0, 0.4569], ["Pd", "4i", 0.1793, 0, 0.9225], ["Pd", "4i", 0.3589, 0, 0.8076], ["Pd", "4i", 0.4571, 0, 0.2693], ["Zn", "4i", 0.2776, 0, 0.3543]], "relaxed_in": "r²SCAN", "starting_structure": "a calculated one from the Alexandria database"}, "ground_state": {"method": "r²SCAN", "program": "dft", "energy_above_hull_meV_per_atom": 52, "magnetic_order": "none"}, "notes_on_the_results": {"notes": ["The free electrons' plasma energy is 3.10 eV (3.6 nearly perpendicular to the bc plane, 3.0 at 8° from c and 2.5 along b). The plasmon is given for light polarised in the direction in which the crystal conducts best. That polarisation's ε₁ first rises through zero at 0.78 eV, but with an ε₂ of 49 that is too damped to count as a plasmon. That polarisation has no plasmon up to 24 eV.", "For light polarised in the direction in which the crystal conducts best, the ε₂ of the transitions between bands is already over 1 at 0.3 eV, the lowest energy that is looked at, so no onset is given.", "The absorption of a small sphere of it in water has no strong, clear peak between 0.5 and 5 eV, but rises to 92 μm² per μm³ by 5 eV. The sphere's plasmon needs ε₁ near −3.5 and a small ε₂.", "From 0.54 eV to 1.40 eV, ε₁ is negative for one polarisation and positive for another, and that is the widest of several such stretches. But to count as hyperbolic it has to be larger in size than ε₂ in both, and no such range is 0.05 eV wide. Within that stretch it comes nearest at 0.67 eV, where ε is −10 + 58i nearly perpendicular to the bc plane and 10 + 60i along b."]}, "run_times": {"this_property": ["r²SCAN single point with independent-particle optics (11 atoms, 432 k-points, 186 bands, k·p interpolation between the k-points): 1.9 min on 16 vCPUs (AMD EPYC)."]}}